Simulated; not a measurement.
{"formula": "UO2F2", "space_group": "R-3m", "property": "refractive index and optical absorption", "method": {"name": "r²SCAN+rVV10 by independent particles, moved to HSE06's gap, without excitons, local fields, phonons or spin–orbit coupling", "program": "dft", "known_error": "In our tests on 54 crystals with direct gaps over 1.2 eV, it missed the refractive index measured below the gap by 3% on average, while Abbe numbers were about a quarter too high, and absorption near the edge was often only half the measured."}, "notes": ["Local fields would lower the index and the absorption most for light polarised perpendicular to its layers. In our tests on four layered semiconductors, that index less the one within the layers was 0.2 to 0.6 too high, so a large birefringence may be half the real one, and a small one many times too small or of the wrong sign. With an empty 5f shell, the real absorption can begin far under HSE06's gap. UO₃'s begins about 1 eV under it (Wei et al., Chem. Sci. 16, 6744, 2025), and uranyl salts absorb from 2.5 eV (Skrodzki et al., Sci. Rep. 8, 11629, 2018), though our HSE06 gives UO₂F₂ a gap of 5.0 eV. If p, d or f levels of uranium form a band edge, spin–orbit coupling mixes them, which can brighten a weak or forbidden transition, though not one that parity forbids, and can shrink the spread between polarisations. r²SCAN+rVV10 misplaces the f levels of uranium, so the transitions from or to them are unreliable.", "The onsets share the error of HSE06's gap.", "The remaining notes are on the crystal's structure and ground state.", "Where empty 5f levels set the gap, that in r²SCAN+rVV10 can be far narrower than a hybrid functional's, and we haven't tested it against measurement.", "With spin–orbit coupling a gap in r²SCAN+rVV10 is usually too narrow, so it needn't be nearer the real one than the gap without."], "caution": "Some of these results are doubtful; see the notes after them.", "structure": {"cell": {"a": 4.208, "c": 14.994}, "sites": [["U", "3a", 0, 0, 0], ["O", "6c", 0, 0, 0.1166], ["F", "6c", 0, 0, 0.3361]], "relaxed_in": "r²SCAN+rVV10", "starting_structure": "a calculated one from the Materials Project"}, "values": {"refractive_index_at_long_wavelengths": 1.68, "electronic_permittivity": 2.84, "refractive_index_at_589_nm": 1.7, "refractive_index_at_589_nm_by_polarisation": {"across c": 1.59, "along c": 1.9}, "birefringence_at_long_wavelengths": 0.303, "birefringence_at_589_nm": 0.31, "abbe_number": 60, "onset_of_direct_absorption_at_1_per_μm_eV": 5.43, "onset_above_band_gap_eV": 0.43, "onset_of_direct_absorption_at_10_per_μm_eV": 6.39, "direct_absorption_at_589_nm_per_μm": 0, "efficiency_of_an_ideal_solar_cell_0.5_μm_thick_by_direct_absorption_percent": 0.0}, "ground_state": {"method": "r²SCAN+rVV10", "program": "dft", "energy_above_hull_meV_per_atom": 0, "magnetic_order": "none"}, "notes_on_the_results": {"notes": ["Every transition is moved up by 2.27 eV, which makes the least direct gap 5.00 eV, as in HSE06. That is also its band gap.", "The transition across r²SCAN+rVV10's least direct gap, at Γ, is forbidden or nearly so: its Kane energy 2|p|²/m is under 0.01 eV. No transition at that point up to 3.0 eV higher has a mean Kane energy of 1 eV.", "Direct absorption that is under 1 per μm, but can still matter in a thick piece, begins at the least direct gap of 5.00 eV.", "Some polarisation reaches 1 per μm at 5.30 eV, but from 5.73 to 6.18 eV none does, and only at 6.53 eV do they all. By axis, it is first reached at 5.30 eV across c and 6.53 eV along c. In between, the strongest absorption falls back to 0.10 per μm, at 6.12 eV.", "Up to 12 eV, the mean ε₂, smoothed, has peaks of 1.2 at 7.8 eV, 1.4 at 8.4 eV, 4.6 at 9.1 eV and 1.1 at 11.4 eV.", "Spin–orbit coupling, which is left out, narrows the least direct gap by 0.50 eV, and may move the onsets by as much.", "A weaker band lies below the main absorption, and the onset at 1 per μm may be either's.", "A uranyl group also absorbs light from about 2.5 eV (Skrodzki et al., 2018, Sci. Rep. 8, 11629), by an excitation within the group, which a band gap leaves out.", "The remaining notes are on the crystal's structure and ground state.", "Learned potentials relaxed some other structures of this formula and put them higher, and DFT didn't calculate them, so one may still be lower."]}, "run_times": {"this_property": ["HSE06 single point with band energies (5 atoms, 196 k-points, bands at 3 k-points): 23 s on 16 vCPUs (AMD EPYC).", "r²SCAN+rVV10 single point with independent-particle optics, 2 runs (5 atoms, 245 k-points): 10 s (1 k-point for the optics, 21 empty bands) and 74 s (29 empty bands) on 4 vCPUs.", "Together these used 12 vCPU-minutes."]}}